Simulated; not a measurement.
{"series": "H adatoms on faces of Co", "what_changes": "the face", "about": "These values are gathered from the members' own records, and the series may have further members that aren't given here. A pair of members is compared in the methods that have both. The methods disagree on it if two put it in opposite orders, each by more than any stated margin, and it's otherwise too close to tell if one is within that margin. Signs are counted likewise. A percentage is null where the mean size is within the margin. Agreement between methods doesn't show that they're right.", "quantities": [{"quantity": "barrier for hopping, in the easiest direction, in eV", "methods_and_checks": ["Plane-wave PAW in the DFT code. Sites and paths were searched on a learned potential that was corrected to each member's first method, and were converged in every semilocal one, while any hybrid's values are single points. A barrier for hopping is the highest saddle on the lowest route that was found from the adatom's lowest site to a copy of it, less that site's energy. On flat faces, mostly of metals, r²SCAN+rVV10's barriers have a median error of 26% against 87 measurements, which misses our mark of 20%."], "members": [{"member": "Co(0001)", "RPBE": 0.16, "r²SCAN+rVV10": 0.178}, {"member": "Co(10-10)", "RPBE": 0.198, "r²SCAN+rVV10": 0.228}, {"member": "fcc Co(100)", "RPBE": 0.087, "r²SCAN+rVV10": 0.198}, {"member": "fcc Co(111)", "RPBE": 0.158, "r²SCAN+rVV10": 0.181}], "agreement": {"margin": 0.02, "r²SCAN+rVV10 against RPBE": {"on_each_member's_sign": {"agree": 4, "disagree": 0}, "on_each_pair's_order": {"agree": 3, "disagree": 0, "too_close_to_tell": 3}, "mean_difference": 0.0455, "mean_absolute_difference_as_percent_of_the_mean_size": 30.2, "mean_absolute_difference_in_changes_between_members_as_percent_of_their_mean_size": 85.4}}}, {"quantity": "adsorption energy, in eV", "methods_and_checks": ["Plane-wave PAW in the DFT code. Sites and paths were searched on a learned potential that was corrected to each member's first method, and were converged in every semilocal one, while any hybrid's values are single points. An adsorption energy is from the clean slab and the free atom, and is negative where the atom binds. Against 26 measured adsorption energies of metal atoms, nearly all on metals, r²SCAN+rVV10's median error is 26% (0.53 eV; always guessing the measured median gives 15%), and it binds too strongly in 21. That misses our mark of 10%."], "members": [{"member": "Co(0001)", "RPBE": -2.69, "r²SCAN+rVV10": -3.022}, {"member": "Co(10-10)", "RPBE": -2.685, "r²SCAN+rVV10": -2.921}, {"member": "fcc Co(100)", "RPBE": -2.547, "r²SCAN+rVV10": -2.798}, {"member": "fcc Co(111)", "RPBE": -2.703, "r²SCAN+rVV10": -3.057}], "agreement": {"margin": 0.02, "r²SCAN+rVV10 against RPBE": {"on_each_member's_sign": {"agree": 4, "disagree": 0}, "on_each_pair's_order": {"agree": 3, "disagree": 0, "too_close_to_tell": 3}, "mean_difference": -0.293, "mean_absolute_difference_as_percent_of_the_mean_size": 11.0, "mean_absolute_difference_in_changes_between_members_as_percent_of_their_mean_size": 92.0}}}]}